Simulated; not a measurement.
{"formula": "Ca3AlN3", "space_group": "P2_1/c", "property": "surface energy and band edges", "of": {"face": "(0 0 1)", "termination": "Ca, with N at 0.19 Å beneath it as cut"}, "method": {"name": "r²SCAN on a slab, with HSE06 for the band edges that are marked so", "program": "dft", "known_error": "In our tests on ten faces, ionisation energies were on average 0.4 eV off in HSE06 and 0.8 in r²SCAN, and up to 1.1 and 1.7 too low (MgO), and seven faces' affinities 0.3 and 0.4 eV off on average, and up to 0.9 and 1.2; the surface energy is untested."}, "notes": ["The band edges are the crystal's own, and leave out the face's states in the gap.", "The cut breaks 19.1 Ca–N (2.35 to 2.79 Å) bonds per nm², for the two new faces together.", "The slab is bare and stoichiometric. A learned potential (PET-OMat) chose its cut and starting positions, from which r²SCAN relaxed it, with its middle held. A reconstruction may have been missed.", "The remaining notes are on the crystal's structure and ground state.", "The gap in r²SCAN is typically 20 to 30% too narrow, by our tests."], "caution": "Some of these results are doubtful; see the notes after them.", "structure": {"cell": {"a": 6.854, "b": 6.099, "c": 9.761, "beta": 93.83}, "sites": [["Ca", "4e", 0.076, 0.1419, 0.1495], ["Ca", "4e", 0.3529, 0.7175, 0.8047], ["Ca", "4e", 0.3729, 0.2069, 0.9238], ["Al", "4e", 0.1601, 0.5904, 0.0601], ["N", "4e", 0.1033, 0.0389, 0.3823], ["N", "4e", 0.2585, 0.6242, 0.5288], ["N", "4e", 0.3397, 0.0685, 0.6762]], "relaxed_in": "r²SCAN", "starting_structure": "a calculated one from the Materials Project", "slab": {"atoms": 84, "thickness_A": 29.2, "surface_cell": {"a": 6.1, "b": 6.85, "gamma": 90.0}}}, "values": {"surface_energy_J_per_m2": 1.09, "ionisation_energy_eV": 2.75, "electron_affinity_eV": -0.35, "ionisation_energy_hse06_eV": 3.05, "electron_affinity_hse06_eV": -0.59, "gap_at_face_eV": 1.31, "empty_surface_states_below_conduction_bottom_eV": 1.8, "tensile_surface_stress_averaged_over_directions_N_per_m": 2.0, "outer_atoms_move_out_from_slab_middle_A": {"Ca": 0.09}}, "ground_state": {"method": "r²SCAN", "program": "dft", "energy_above_hull_meV_per_atom": 0, "magnetic_order": "none"}, "notes_on_the_results": {"notes": ["The lowest of the face's empty states lies only 1.44 eV under the vacuum level, and so may reach well outside the face."]}, "run_times": {"this_property": ["The learned potential PET-OMat, first guess at the structure, which DFT may not use (28 atoms): 14 s on 4 vCPUs (Intel Xeon).", "The learned potential PET-OMat, screening and relaxations of candidate slabs, 4 runs: from 2.3 min (at most 128 atoms, 1 face) to 7.2 min (at most 128 atoms, 13 faces) on 16 vCPUs, summing to 16 min.", "r²SCAN relaxation in a fixed cell, 2 runs (56 atoms, cell with vacuum): 59 s (9 k-points, 5 steps) and 96 s (6 k-points, 6 steps) on 4 vCPUs.", "r²SCAN relaxation in a fixed cell, 4 runs (cell with vacuum): from 34 s (56 atoms, 6 k-points, 5 steps) to 63 s (84 atoms, 6 k-points, 5 steps) on 16 vCPUs (AMD EPYC), summing to 3.2 min.", "r²SCAN single point, 8 runs: from 7 s (28 atoms, 75 k-points) to 58 s (84 atoms, 9 k-points, cell with vacuum) on 16 vCPUs, summing to 4.3 min.", "r²SCAN single point, 4 runs: from 17 s (28 atoms, 36 k-points) to 69 s (56 atoms, 4 k-points, cell with vacuum) on 4 vCPUs, summing to 2.5 min.", "r²SCAN single point with band energies, 3 runs (84 atoms, cell with vacuum): from 62 s (15 k-points, bands at 14 k-points) to 2.4 min (9 k-points, bands at 17 k-points) on 16 vCPUs (AMD EPYC), summing to 5.3 min.", "r²SCAN single point with band energies, 2 runs (28 atoms, 18 k-points, bands at 1 k-point): 10 to 11 s each on 4 vCPUs (AMD EPYC).", "HSE06 single point with band energies (28 atoms, 18 k-points, bands at 6 k-points): 51 s on 16 vCPUs (Intel Xeon).", "HSE06 single point, 3 runs (56 atoms, cell with vacuum): from 16 min (4 k-points) to 30 min (6 k-points) on 16 vCPUs (AMD EPYC), summing to 66 min.", "Together these used 26 vCPU-hours.", "These runs were for 3 cuts of its faces together."]}}